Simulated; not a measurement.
{"formula": "MnCuAu5", "space_group": "P4/mmm", "property": "magnetocrystalline anisotropy and orbital moments", "method": {"name": "r²SCAN with spin–orbit coupling, in the projected form, by second variation, summed by tetrahedra", "program": "dft", "known_error": "On 20 ferromagnetic metals in our tests, given their measured structures and orders, it had the measured easy direction for 16 and the anisotropy constant within a factor of two for 10, but another order can reverse its sign. r²SCAN has no unique form for spins that can tilt. On 60 random magnets with small cells, in the DFT code but with smearing, older PAW data and coarser k-meshes, the spin–orbit part in its multicollinear form, which we trust less, differed from the projected form's by a median of 21%, and had the other sign for 6. In the projected form, second variation came within 10% of self-consistent runs for 56 of the 58 of those that had both."}, "notes": ["In the calculated order, spins are opposed in half of the Mn–Mn pairs at 4.11 Å and in all at 5.81 Å. The real crystal's pattern can be another.", "With so heavy an element, second variation can be a third off a self-consistent result.", "The anisotropy is for 0 K, and includes the dipolar energy. We haven't tested the orbital moments against measurements.", "An element's sites are numbered as they come in the structure.", "The remaining notes are on the crystal's structure and ground state.", "r²SCAN can give a metal moments that are too large, or that the real one lacks, and can choose the wrong order."], "structure": {"cell": {"a": 4.11, "c": 7.094}, "sites": [["Mn", "1a", 0, 0, 0], ["Cu", "1d", 0.5, 0.5, 0.5], ["Au", "1c", 0.5, 0.5, 0], ["Au", "4i", 0, 0.5, 0.2812]], "relaxed_in": "r²SCAN", "starting_structure": "a calculated one from the Alexandria database"}, "values": {"anisotropy_constant_MJ_per_m3": 0.86, "anisotropy_energy_meV_per_magnetic_atom": 0.65, "easy_axis": "a", "hard_axis": "b", "direction_is_clear_of_the_k_point_error": true, "orbital_moments_μB": {"spins along a": {"Mn": -0.001, "Au2": 0.009}, "spins along c": {"Mn": -0.002, "Au2": 0.011}}}, "ground_state": {"method": "r²SCAN", "program": "dft", "energy_above_hull_meV_per_atom": 45, "magnetic_order": "antiferromagnetic"}, "notes_on_the_results": {"notes": ["Spin–orbit coupling is added to the collinear state by second variation. In r²SCAN the spin moments within atomic spheres are Mn ±4.40; Au2 ±0.04 and 0.00 μB.", "The easiest direction is a. Spins along c cost 0.65 meV per magnetic atom more, and along b, the hardest, 0.79. The barrier between the first two is K = 0.86 MJ/m³, to within about 0.02 from the k-points and how they are summed. The order has less symmetry than the crystal, and this is for the domain whose spins are reversed by the shortest step along b and kept by that along a.", "In meV per magnetic atom, the energy along c less that along a is made of +0.59 from spin–orbit coupling in second variation with smearing, +0.03 from removing the smearing and +0.03 from the dipolar fields between the atoms (without a sample's shape). Half the change in each element's spin–orbit energy is Mn +0.10, Cu −0.01, Au +0.50. That splits what two elements cause together equally between them, and would add up to the first part if second order were exact.", "Orbital moments are means over a site's atoms, projected on orthogonalised (Löwdin) atomic orbitals, in second variation, and positive where parallel to the atom's spin.", "The dipolar part is summed over the spin density of the run without spin–orbit coupling. It leaves out each atom's field on itself, taking an atom to be all the points that lie nearest to it.", "In its projected form, r²SCAN sees the spin density only along the direction that is being tested, so a tilt of the spins away from that direction has no exchange field.", "The finest k-mesh has 4,050 points. The directions' energies are summed on it by tetrahedra, which have no smearing but converge more slowly with the k-mesh. The density, the spin and orbital moments and the elements' shares have a Gaussian smearing of 0.1 eV. The PAW data and the cutoff, of 528 eV, are the defaults of the DFT code."]}, "run_times": {"this_property": ["r²SCAN single point (14 atoms, 150 k-points, spin-polarised): 38 s on 8 vCPUs (Intel Xeon).", "NumPy and SciPy, dipolar sum over the spin density: 8 s on 8 vCPUs (Intel Xeon).", "r²SCAN single point with force-theorem magnetic anisotropy, continued from the converged state, 2 runs (14 atoms, 150 k-points, spin-polarised): 5.9 min (1,200-point k-mesh for the non-self-consistent bands) and 11 min (4,050-point k-mesh for the non-self-consistent bands) on 8 vCPUs (Intel Xeon).", "Together these used 2.4 vCPU-hours."]}}